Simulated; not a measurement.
{"formula": "TbNi2Ge2", "space_group": "I4/mmm", "property": "electric field gradients and quadrupole couplings", "method": {"name": "r²SCAN", "program": "our DFT code", "known_error": "In our tests on 74 crystals, 83 quadrupole couplings of various elements lay typically 10% from the measured ones, and within 25% four times in five, though small ones can be far off."}, "notes": ["The gradients are for atoms at rest. Vzz is the tensor's principal value of largest size. A coupling is the size of eQVzz/h, for the isotope's tabulated quadrupole moment Q (Stone, IAEA, INDC(NDS)-0833, 2021).", "The gradient at Ni is less sure than the known error says. In our repeats of gradients over 0.3 × 10²¹ V/m² that passed our other checks, our DFT code's and VASP's sizes differed by over a quarter at 17 of 48 sites of Ni and 12 of 44 of Ir, against 4% of all others.", "In our tests on five metals of lanthanides with 4f in the core, each relaxed in both codes, our DFT code's and VASP's gradients at atoms other than the lanthanide and Pt differed by up to a quarter, and small ones and their asymmetries by more.", "Any hyperfine field from the 4f moments of Tb is left out.", "The remaining notes are on the crystal's structure and ground state.", "Tb is calculated as trivalent, with its 4f electrons held in the core, so their moment and levels are left out. Its PAW file is pslibrary's, regenerated with an added f projector that was set by agreement with VASP."], "caution": "Some of these results are doubtful; see the notes after them.", "structure": {"cell": {"a": 4.046, "c": 9.722}, "sites": [["Tb", "2a", 0, 0, 0], ["Ni", "4d", 0, 0.5, 0.25], ["Ge", "4e", 0, 0, 0.3703]], "relaxed_in": "r²SCAN", "starting_structure": "a calculated one from the Materials Project"}, "values": {"sites": {"Tb": {"Vzz_1e21_V_per_m2": null}, "Ni": {"Vzz_1e21_V_per_m2": 0.61, "asymmetry": 0.0, "isotope": "61Ni", "quadrupole_coupling_size_MHz": 2.38, "highest_NQR_line_MHz": 1.19}, "Ge": {"Vzz_1e21_V_per_m2": 7.85, "asymmetry": 0.0, "Vzz_axis": "along c (towards a neighbouring Ge)", "isotope": "73Ge", "quadrupole_coupling_size_MHz": 37.2, "highest_NQR_line_MHz": 6.2}}}, "ground_state": {"method": "r²SCAN", "program": "our DFT code", "energy_above_hull_meV_per_atom": 0, "magnetic_order_without_4f_moments": "none"}, "notes_on_the_results": {"notes": ["In 10²¹ V/m², Vzz comes out as −2.31 (asymmetry 0.00) at Tb. That isn't given as a value, since the 4f electrons are frozen as a round shell, which leaves out their own gradient.", "By Löwdin's projections, Ge's p orbital along the axis of Vzz holds 0.94 electrons, and the two across it 1.12 each on average. These counts move charge from anions to cations, so they compare only between sites with like neighbours, and to about 0.03 electron. In our tests an imbalance of under 0.2 electron followed the gradient poorly.", "At Ni, a coarser mesh of k-points may change the gradient by up to a quarter, or by 0.04 × 10²¹ V/m² where it is small."]}, "run_times": {"this_property": ["Our DFT code, r²SCAN single point with electric field gradients, 2 runs (5 atoms): 24 s (2,304 k-points) and 69 s (4,800 k-points) on 4 vCPUs.", "Our DFT code, r²SCAN single point (5 atoms, 1,125 k-points): 12 s on 4 vCPUs (AMD EPYC).", "Together these used 7.0 vCPU-minutes."]}}